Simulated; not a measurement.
{"property": "core-level binding energies and their shifts (XPS)", "surface": "bare cubic TaN(100), distorted", "species": "SiH3 (silyl radical), after a reaction on the surface. It is split into SiH (bonded to the surface's N and Ta) and 2 × H (bonded to the surface's Ta). Within the adsorbate 2 Si–H bonds opened. Within the slab 3 Ta–N bonds opened.", "structure_from": "r²SCAN+rVV10 in our DFT code relaxed it, after a search with a learned potential. That search was for the whole adsorbate and met this product on the way, so other products may lie lower, and the barrier to it wasn't calculated. In that functional it lies at -3.53 eV from the clean slab and the free adsorbate.", "series": ["Core levels of the products of the adsorption of SiHx on bare cubic TaN(100), distorted, changing the number of H"], "slab": "The slab was cut from the bulk crystal, with 3 atomic layers. The lowest is held at the bulk's places. The best arrangements from annealing with the learned potential PET-MAD-S were at most 0.01 eV lower in DFT. Here its cell has 48 Ta, 48 N, Si and 3 H in all, on 1.54 nm², which makes 0.65 of the added species per nm². Real cubic TaN has vacancies. This perfect, thin slab distorts, which lifts one top N in four and lowers the energy by about 0.17 eV for each top Ta. That pattern is this cell's, not a measured one, and an adsorbate can change it. The clean face is metastable, as a rearranged form of a slab of 64 atoms lies about 0.9 eV lower in r²SCAN+rVV10.", "definition": "A binding energy is the energy that takes one electron out of that atom's core shell, with the other electrons relaxed and the nuclei held, as in the main line of an X-ray photoelectron spectrum (XPS). It counts from the Fermi level. For a shift from a gas, the clean face's work function is added. A shift is this line less the other, so that a positive one is a higher binding energy. Its initial-state part is the change in the depth of the shell's Kohn–Sham level without a hole, and its final-state part is the rest, which is negative where the hole is better screened. Satellites, multiplets and vibrations are left out.", "method": "Plane-wave PAW DFT in VASP 6.6.1, in r²SCAN, RPBE and PBEsol, all on that one structure, with a cutoff of 450 eV, real-space projectors, Gaussian smearing of 0.15 eV, a Γ-centred 3×3 mesh, and the Coulomb kernel cut off across the vacuum. The PAW files are Ta_pv, N_GW, Si_GW and H. Each energy is the difference of two self-consistent total energies, with and without the hole (ΔSCF). The hole is spherical and has no spin, and the rest of the core is frozen. The runs have no spin. The electron goes to the Fermi level. Our own classical correction, for a charge and its mirror image with the calculated dipole, takes out the repulsion of the hole's periodic images. Charges are Bader's, from critic2, and count the hole's own. They're only a rough guide to a shift, since a hole makes its atom's basin swell, and the border between two atoms of one element moves easily. So a species' gain of Bader electrons overstates what the hole draws from the slab, most of all where its atom is bonded to the surface. A bond here is a distance within about 0.4 Å of the sum of two covalent radii. For H that is 0.3 Å, so a line's fragment may be named without an H that bridges to the surface.", "scale": "The calculation gives only differences, so each functional is made to match one measured line of each element, which no shift depends on: Si 2p3/2 at 107.1 eV in SiH4 gas (our estimate from the 107.3 eV that Ozaki et al., 2016 give for Si 2p, which we take for the doublet's centre); Ta 4f7/2 at 21.6 eV from the Fermi level in tantalum (as given by the X-Ray Data Booklet); N 1s at 405.52 eV in NH3 gas (as given by Jana and Herbert, 2023).", "known_errors": "Our lab check was on faces of metals, clean and with atoms or small molecules. r²SCAN missed 19 measured shifts of the substrate's own top atoms by 0.07 eV on average, or 20% of their mean size (RPBE by 0.06 eV and PBEsol by 0.06 eV), and by 0.1 at most, and had the right sign in 15 of the 15 of 0.2 eV or more. It missed 34 binding energies by 0.20 eV on average, or 0.05% (RPBE by 0.26 eV and PBEsol by 0.27 eV), and by 0.7 at most. In a change of those from one species or surface to another it missed by 0.29 eV, or 23% of the changes' mean size. That met our own marks. It had no case like this one, with such a species on this sort of substrate, so these values' errors may be larger. The scale of Ta is set in a metallic crystal, and carries over to other materials less well. On such scales r²SCAN's binding energies of gases were off from measurements by -0.1 to +0.1 eV for Sn, -1.2 to -0.3 eV for Ti, -1.1 to -0.3 eV for Cr, +0.3 to +0.4 eV for Fe and +0.2 to +0.9 eV for Co (at most 0.3%), and no other element was tested. A distance between such a line and another element's has that error too, and shifts between like compounds should be surer. On the molecules by which we chose the PAW files, r²SCAN's shifts differed on average from those of all-electron PySCF, whose whole core relaxes, by 0.18 eV for Si (7%; 6 molecules; 0.11 eV in the final-state part alone), 0.19 eV for Ta (6%; 3 molecules; 0.07 eV in the final-state part alone) and 0.04 eV for N (1%; 8 molecules; 0.02 eV in the final-state part alone). In tests on Al, Cu or Ru, a line moved by 0.02 eV on average and 0.07 at most with the holes twice as far apart, at the same coverage (6 holes, in PBEsol); by 0.01 eV on average and 0.02 at most with a finer k-mesh (6 holes, in PBEsol); by 0.04 eV on average and 0.14 at most with a cutoff of 600 eV and exact projectors (6 holes, in r²SCAN). At the top of a tall species the holes' distance moved one by 0.11 eV. No thicker slab of a metal was tested. No shift of a surface species from a free molecule was checked against measurements, and such a one also has the error of the face's vacuum level. The lines are for this coverage, and include the field of the species in the other cells. In three PBEsol tests outside metals, a quarter of the coverage moved a line by 0.14 to 0.37 eV, or 14 to 27% of the species' change to the vacuum level. A line also depends on its structure: bonds 0.02 Å shorter moved one molecule's Hf 4f by 0.22 eV.", "substrate": {"about": "Its own lines are of a hole in a supercell of 128 atoms of the bulk crystal, at the slab's calculated lattice. The scales' crystals have lattices of their own, so even a pure metal's line can differ a little from the one that sets its scale.", "doubt": "Ta's levels in the clean slab's middle lie 0.8 eV higher than the bulk's, from the Fermi level in r²SCAN. So the slab is probably too thin, or too distorted, and its lines and shifts may be off by as much.", "binding_energy_eV": {"Ta 4f7/2": {"r²SCAN": 24.02, "RPBE": 23.92, "PBEsol": 23.89}, "N 1s": {"r²SCAN": 398.42, "RPBE": 398.45, "PBEsol": 398.64}}, "clean_face's_work_function_eV": {"r²SCAN": 3.28, "RPBE": 3.18, "PBEsol": 3.49}, "work_function_with_the_species_in_r²SCAN_eV": 3.73}, "lines": [{"line": "Si 2p3/2", "atom": "Si1", "which_is": "Si in SiH, bonded to H, and to N and 2 Ta of the surface", "atoms_like_it_with_itself": 1, "bond_lengths_ang": {"H": [1.49], "surface N": [1.77], "surface Ta": [2.54, 2.55]}, "height_over_the_clean_face's_outermost_heavy_atom_ang": 1.2, "binding_energy_eV": {"r²SCAN": 99.65, "RPBE": 99.67, "PBEsol": 99.71}, "shifts": [{"from": "free SiH4's Si bonded to 4 H", "eV": {"r²SCAN": -4.17, "RPBE": -4.25, "PBEsol": -3.9}, "initial-state_part_in_r²SCAN_eV": -0.6, "final-state_part_in_r²SCAN_eV": -3.57}], "in_r²SCAN": {"bader_charge_without_and_with_the_hole_e": [1.41, 0.73], "species'_gain_of_bader_electrons_with_the_hole": 1.34, "correction_for_the_hole's_images_already_included_eV": 0.0}}, {"line": "Ta 4f7/2", "atom": "Ta2", "which_is": "surface Ta bonded to H and 4 N, and to Si of the species", "atoms_like_it_with_itself": 2, "bond_lengths_ang": {"H": [1.81], "N": [2.26, 2.28, 2.32, 2.33], "species Si": [2.54]}, "height_over_the_clean_face's_outermost_heavy_atom_ang": -0.5, "binding_energy_eV": {"r²SCAN": 23.09, "RPBE": 22.97, "PBEsol": 22.91}, "shifts": [{"from": "the substrate's own line", "eV": {"r²SCAN": -0.94, "RPBE": -0.95, "PBEsol": -0.98}, "initial-state_part_in_r²SCAN_eV": -1.19, "final-state_part_in_r²SCAN_eV": 0.25}], "in_r²SCAN": {"bader_charge_without_and_with_the_hole_e": [1.49, 0.88], "correction_for_the_hole's_images_already_included_eV": 0.0}}, {"line": "N 1s", "atom": "N3", "which_is": "surface N bonded to 2 Ta, and to Si of the species", "atoms_like_it_with_itself": 1, "bond_lengths_ang": {"Ta": [2.0, 2.0], "species Si": [1.77]}, "height_over_the_clean_face's_outermost_heavy_atom_ang": 0.9, "binding_energy_eV": {"r²SCAN": 396.49, "RPBE": 396.53, "PBEsol": 396.7}, "shifts": [{"from": "the substrate's own line", "eV": {"r²SCAN": -1.93, "RPBE": -1.92, "PBEsol": -1.93}, "initial-state_part_in_r²SCAN_eV": -2.12, "final-state_part_in_r²SCAN_eV": 0.19}], "in_r²SCAN": {"bader_charge_without_and_with_the_hole_e": [-1.72, -1.44], "correction_for_the_hole's_images_already_included_eV": 0.0}}], "agreement_of_the_functionals": {"shifts_whose_sign_they_agree_on": 3, "shifts_whose_sign_they_disagree_on": 0, "their_mean_span": "0.14 eV, or 6% of the shifts' mean size"}, "clean_face's_top_atoms'_binding_energies_in_r²SCAN_eV": ["N bonded to 5 Ta, 0.0 Å deep: 397.65", "Ta bonded to 5 N, 0.7 Å deep: 23.85", "N bonded to 5 Ta, 0.6 Å deep: 397.33"], "structure": {"about": "In Å, with z along the outward normal. The atoms with lines are numbered, and the rest of the species and the slab's nearest atoms follow.", "cell_ang": [[12.409, 0.0, 0.0], [0.0, 12.409, 0.0], [0.0, 0.0, 18.0]], "atoms": ["Si1 0.00 0.00 0.00", "Ta2 -1.15 -1.51 -1.69", "N3 1.75 0.01 -0.26", "H -0.15 0.00 1.48", "H -1.38 -1.58 0.10", "Ta 1.82 -1.47 -1.61", "Ta 1.84 1.46 -1.63", "H -1.34 1.60 0.10", "N -2.83 0.01 -1.76", "N 0.43 -3.15 -1.59", "N -2.75 -3.18 -1.76", "N -1.18 -1.37 -4.02", "N 3.69 0.01 -1.89", "Ta -1.15 1.51 -1.70", "Ta 0.44 0.00 -3.60", "Ta 0.20 -3.10 -3.90", "Ta -2.49 -3.11 -3.94", "Ta -2.89 0.01 -3.93", "Ta -1.06 -4.72 -1.88", "Ta -4.38 -1.62 -1.87", "N 0.45 3.14 -1.59"]}, "run_times": ["the ground state of a slab in VASP, in PBEsol and then RPBE and then r²SCAN (100 atoms): 3,446 s on 16 vCPUs (AMD EPYC).", "a core hole of a slab in VASP, in PBEsol and then RPBE and then r²SCAN, 3 runs (100 atoms): 2,005 to 2,886 s each on 16 vCPUs (AMD EPYC, Intel Xeon)."]}